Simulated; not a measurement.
{"formula": "Ba2ZnBi6", "space_group": "C2/m", "property": "plasma frequency and Fermi velocity", "method": {"name": "r²SCAN+rVV10", "program": "The DFT code and BoltzTraP2 26.3.1", "known_error": "In our tests on 28 metals, its plasma frequencies missed the measured ones by 13% in the median and were mostly too high, most of all in the magnets Fe and FeSn, at 1.7 and 2.6 times the measured."}, "notes": ["BoltzTraP2 interpolated the bands from 4395 irreducible k-points. The sums over the Fermi surface are at 300 K, without spin–orbit coupling. The plasma frequency is Drude's, unscreened. All electrons are taken to have one mean free path λ, which isn't calculated. Correlations that make electrons heavier are left out."], "structure": {"cell": {"a": 12.838, "b": 7.147, "c": 8.858, "beta": 133.97}, "sites": [["Ba", "4i", 0.4461, 0, 0.1883], ["Zn", "2a", 0, 0, 0], ["Bi", "4i", 0.0509, 0, 0.7366], ["Bi", "8j", 0.248, 0.2574, 0.6844]], "relaxed_in": "r²SCAN+rVV10", "starting_structure": "a calculated one from the Alexandria database"}, "values": {"plasma_frequency_eV": 4.36, "rms_fermi_velocity_1e5_m_per_s": 7.07, "resistivity_times_mean_free_path_1e-16_ohm_m2": 19.4, "lowest_plasma_frequency_eV": 3.28, "highest_plasma_frequency_eV": 4.96, "resistivity_times_mean_free_path_along_best_axis_1e-16_ohm_m2": 15.9, "resistivity_times_mean_free_path_along_worst_axis_1e-16_ohm_m2": 30.8}, "ground_state": {"method": "r²SCAN+rVV10", "program": "dft", "energy_above_hull_meV_per_atom": 85, "magnetic_order": "none"}, "notes_on_the_results": {"notes": ["The plasma frequency is 4.96 eV at 10° from a, 4.67 along b and 3.28 at 10° from the normal to the ab plane, with a root mean square of 4.36. On their own k-mesh, these sums have 0.47 states per eV and atom at the Fermi level.", "The resistivity times λ is 15.9 × 10⁻¹⁶ Ω m² at 11° from a, 16.9 along b and 30.8 at 11° from the normal to the ab plane, with a harmonic mean of 19.4."]}, "run_times": {"this_property": ["r²SCAN+rVV10 single point with band energies, 10 runs (9 atoms, 180 k-points): from 10 s (bands at 78 k-points) to 63 s (bands at 2,198 k-points) on 16 vCPUs (AMD EPYC), summing to 4.9 min.", "BoltzTraP2, band interpolation and Boltzmann transport, 4 runs (9 atoms, 7 bands): from 7 s (78 irreducible k-points) to 15 s (1,469 irreducible k-points) on 4 vCPUs (AMD EPYC), summing to 39 s.", "BoltzTraP2, band interpolation and Boltzmann transport (9 atoms, 7 bands, 4,395 irreducible k-points): 48 s on 32 vCPUs (AMD EPYC).", "Together these used 1.8 vCPU-hours."]}}